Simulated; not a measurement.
{"material": "W(110) on Li₂O(111) (antifluorite structure)", "family": "metal films on oxides and halides", "design": {"metal": "W(110)", "substrate": "Li2O(111)"}, "interface": "W(110) on Li₂O(111) (antifluorite structure)", "metal_structure": "bcc", "model": "A clean film on a clean face, at 0 K. It is strained to a common cell with at least six of its atoms to a layer, and never to a smaller one or a multiple of that, even where the two lattices match, so it usually meets the face at many different sites. The work of adhesion is the work to part them, or twice the metal's surface energy if that is less. The contact angle follows from it by the Young–Dupré equation.", "method": "r²SCAN+rVV10 with PAW at 450 eV, in the DFT code. The learned potential PET-MAD searched for the face's reconstruction and the film's placing, and DFT relaxed the lowest that it found, with the ceramic's lower half held and the film's outer layers rigid. There is no dipole correction. Each material's crystal and surface energy, and an insulator's band edges, were calculated once beforehand, and aren't among this design's timed runs.", "check_against_measurements": {"summary": "The work of adhesion was compared with published wetting, mostly read at second hand (Harding 1970, Ogino 1973, Li 1992, Gladkikh 2015, and others). Nearly all is of liquid drops, whose works were divided by 0.78, the median ratio of the liquids' measured tensions to the calculated surface energies. On 46 pairs, changes were 0.73 J/m² off, against 0.84 for predicting none, but changes of substrate alone were no better than predicting none, and Fe, Co and Ni on silica came out about 1 J/m² too low. So the least change is supported only for a change of metal. A single contact angle, fitted to all pairs, does better, at 0.60. Pairs that reacted in the laboratory were left out, though some are allowed here, such as Ti on MgO. The angle was not scored, and the height and the barrier are unchecked. Three pairs that were found later, on Y₂O₃ and BaTiO₃, were missed by 0.4 to 0.6 J/m², and leave those figures nearly as they are. Only 16 of the listed crystals were compared, so the rest are unchecked, as are films of Sb, Bi and compounds.", "properties": {"work of adhesion": {"bar": "missed, with an error in a change of 0.73 J/m² where at most 0.45 was allowed, and 73% of signs right where 80% were needed", "least_change_taken_as_resolved": "0.8 J/m²"}}, "failed": {"a work of adhesion's change between two substrates": "an error in a change of 0.68 J/m², against a bar of 0.45 and 0.60 for predicting no change"}}, "known_limit": "The work to part is the strained film's, while the metal's surface energy is the unstrained one. The contact angle, the cap on the work of adhesion and any interface energy therefore mix the two, and may be biased where the strain changes the film's area by over 5%, as it does in this cell. The size of that bias wasn't calculated.", "work_of_adhesion_J_per_m2": 0.64, "work_to_part_J_per_m2": 0.64, "work_to_part_before_sides_relax_J_per_m2": 0.68, "work_to_part_by_PET_MAD_J_per_m2": 0.3, "given_back_as_sides_relax_J_per_m2": {"film": 0.02, "ceramic": 0.02}, "contact_angle_degrees": 147, "metal_surface_energy_J_per_m2": 3.91, "ceramic_surface_energy_mean_of_both_faces_J_per_m2": 0.76, "first_layer_above_highest_ceramic_atom_angstrom": 2.73, "first_layer_to_nearest_ceramic_atom": {"W–Li": {"least_angstrom": 2.92, "mean_angstrom": 3.01, "film_atoms": 6, "film_atoms_near_the_least": 6, "near_means_within_angstrom": 0.35}, "W–O": {"least_angstrom": 3.37, "mean_angstrom": 3.61, "film_atoms": 6, "film_atoms_near_the_least": 3, "near_means_within_angstrom": 0.35}}, "in_the_top_angstrom_of_a_cell_of_the_bare_face": "1 Li and 1 O", "area_angstrom2": 45.1, "film_principal_strains": [0.0415, 0.0204], "angle_as_laid_between_film_shortest_in_plane_bond_and_face_shortest_repeat_degrees": 19.1, "k_mesh": [5, 3, 1], "electron_barrier_with_HSE06_edges_eV": 4.84, "ceramic_HSE06_gap_on_its_mesh_eV": 6.67, "barrier_range_over_the_middle_atoms_eV": 0.21, "barrier_definition": "The bulk's HSE06 conduction edge, lined up on the electrostatic potential at the slab's middle atoms, less the slab's r²SCAN+rVV10 Fermi level. The range is the span of those atoms' line-ups. That span is between single sites of a thin, relaxed slab, and isn't the mean's error. In 173 test designs the innermost atoms alone moved the mean by at most about 0.25 eV.", "bulk_HSE06_and_r2SCAN_edges_seconds_on_16_CPUs": 6, "structure_relaxed_by_PET_MAD": {"cell_angstrom": [[4.839, 2.794, 0.0], [-6.451, 5.587, 0.0], [0.0, 0.0, 29.588]], "elements": ["Li", "Li", "Li", "Li", "Li", "O", "O", "O", "O", "O", "Li", "Li", "Li", "Li", "Li", "Li", "Li", "Li", "Li", "Li", "O", "O", "O", "O", "O", "Li", "Li", "Li", "Li", "Li", "Li", "Li", "Li", "Li", "Li", "O", "O", "O", "O", "O", "Li", "Li", "Li", "Li", "Li", "Li", "Li", "Li", "Li", "Li", "O", "O", "O", "O", "O", "Li", "Li", "Li", "Li", "Li", "W", "W", "W", "W", "W", "W", "W", "W", "W", "W", "W", "W", "W", "W", "W", "W", "W", "W", "W", "W", "W", "W", "W", "W"], "positions_angstrom": [[-4.844, 4.652, 5.5], [1.608, 4.652, 5.5], [-1.618, 4.652, 5.5], [-3.231, 7.446, 5.5], [-0.005, 1.859, 5.5], [-1.616, 6.515, 6.133], [-0.004, 3.721, 6.133], [-3.229, 3.721, 6.133], [-4.842, 6.515, 6.133], [3.222, 3.721, 6.133], [-3.23, 5.585, 6.797], [-1.618, 2.791, 6.797], [-0.005, 5.585, 6.797], [4.834, 2.791, 6.797], [1.608, 2.791, 6.797], [-1.613, 6.516, 8.118], [-0.0, 3.723, 8.118], [-3.226, 3.723, 8.118], [-4.839, 6.516, 8.118], [3.226, 3.723, 8.118], [-3.224, 5.588, 8.782], [-1.611, 2.794, 8.782], [0.002, 5.588, 8.782], [-6.45, 5.588, 8.782], [1.615, 2.794, 8.782], [-4.839, 4.656, 9.442], [1.613, 4.656, 9.442], [-1.613, 4.656, 9.442], [3.226, 1.862, 9.442], [0.0, 1.862, 9.442], [-3.225, 5.589, 10.764], [-1.614, 2.793, 10.767], [-0.004, 5.588, 10.76], [0.004, 0.001, 10.767], [1.615, 2.79, 10.759], [-4.833, 4.659, 11.419], [1.614, 4.652, 11.42], [-1.611, 4.655, 11.416], [-3.223, 7.455, 11.423], [0.001, 1.86, 11.426], [-1.611, 6.524, 12.085], [0.009, 3.723, 12.072], [-3.239, 3.72, 12.079], [1.624, 0.938, 12.092], [3.22, 3.721, 12.084], [-4.84, 4.672, 13.432], [1.607, 4.654, 13.434], [-1.61, 4.617, 13.394], [3.246, 1.874, 13.446], [-0.014, 1.878, 13.421], [-1.602, 6.541, 14.037], [-0.011, 3.712, 14.048], [-3.222, 3.713, 14.049], [1.635, 0.94, 14.07], [3.216, 3.728, 14.101], [-3.159, 5.568, 14.735], [-1.648, 2.761, 14.821], [-0.052, 5.588, 14.72], [0.022, 0.084, 14.805], [1.61, 2.774, 14.769], [-3.719, 9.247, 17.511], [-1.587, 7.298, 17.547], [-5.837, 11.095, 17.588], [-1.301, 10.642, 17.559], [0.806, 8.795, 17.559], [-3.446, 12.507, 17.564], [-3.577, 10.855, 19.657], [-1.447, 8.994, 19.648], [0.711, 7.142, 19.66], [-5.997, 9.462, 19.66], [-3.855, 7.605, 19.65], [-1.71, 5.739, 19.658], [-3.721, 9.231, 21.853], [-1.571, 7.368, 21.853], [-5.872, 11.093, 21.853], [-1.302, 10.628, 21.853], [0.849, 8.765, 21.853], [-3.452, 12.49, 21.853], [-3.587, 10.86, 24.088], [-1.436, 8.998, 24.088], [0.714, 7.136, 24.088], [-6.006, 9.464, 24.088], [-3.856, 7.601, 24.088], [-1.705, 5.739, 24.088]]}, "structure_relaxed_by_DFT": {"cell_angstrom": [[4.839, 2.794, 0.0], [-6.451, 5.587, 0.0], [0.0, 0.0, 29.588]], "elements": ["Li", "Li", "Li", "Li", "Li", "O", "O", "O", "O", "O", "Li", "Li", "Li", "Li", "Li", "Li", "Li", "Li", "Li", "Li", "O", "O", "O", "O", "O", "Li", "Li", "Li", "Li", "Li", "Li", "Li", "Li", "Li", "Li", "O", "O", "O", "O", "O", "Li", "Li", "Li", "Li", "Li", "Li", "Li", "Li", "Li", "Li", "O", "O", "O", "O", "O", "Li", "Li", "Li", "Li", "Li", "W", "W", "W", "W", "W", "W", "W", "W", "W", "W", "W", "W", "W", "W", "W", "W", "W", "W", "W", "W", "W", "W", "W", "W"], "positions_angstrom": [[-4.844, 4.652, 5.5], [1.608, 4.652, 5.5], [-1.618, 4.652, 5.5], [-3.231, 7.446, 5.5], [-0.005, 1.859, 5.5], [-1.616, 6.515, 6.133], [-0.004, 3.721, 6.133], [-3.229, 3.721, 6.133], [-4.842, 6.515, 6.133], [3.222, 3.721, 6.133], [-3.23, 5.585, 6.797], [-1.618, 2.791, 6.797], [-0.005, 5.585, 6.797], [4.834, 2.791, 6.797], [1.608, 2.791, 6.797], [-1.613, 6.516, 8.118], [-0.0, 3.723, 8.118], [-3.226, 3.723, 8.118], [-4.839, 6.516, 8.118], [3.226, 3.723, 8.118], [-3.224, 5.588, 8.782], [-1.611, 2.794, 8.782], [0.002, 5.588, 8.782], [-6.45, 5.588, 8.782], [1.615, 2.794, 8.782], [-4.839, 4.656, 9.442], [1.613, 4.656, 9.442], [-1.613, 4.656, 9.442], [3.226, 1.862, 9.442], [0.0, 1.862, 9.442], [-3.223, 5.59, 10.763], [-1.614, 2.794, 10.761], [-0.003, 5.59, 10.759], [0.003, 0.003, 10.764], [1.615, 2.792, 10.76], [-4.836, 4.661, 11.437], [1.614, 4.654, 11.438], [-1.613, 4.658, 11.432], [-3.225, 7.457, 11.444], [-0.002, 1.86, 11.442], [-1.61, 6.529, 12.086], [0.005, 3.725, 12.07], [-3.236, 3.722, 12.077], [1.624, 0.938, 12.088], [3.22, 3.725, 12.084], [-4.836, 4.68, 13.437], [1.604, 4.658, 13.435], [-1.613, 4.621, 13.395], [3.242, 1.875, 13.453], [-0.006, 1.881, 13.418], [-1.606, 6.551, 14.069], [-0.014, 3.718, 14.056], [-3.223, 3.721, 14.068], [1.634, 0.938, 14.089], [3.212, 3.731, 14.129], [-3.164, 5.571, 14.723], [-1.627, 2.767, 14.78], [-0.054, 5.6, 14.694], [0.019, 0.072, 14.777], [1.614, 2.785, 14.75], [-3.686, 9.232, 17.472], [-1.575, 7.304, 17.5], [-5.848, 11.089, 17.539], [-1.31, 10.642, 17.507], [0.8, 8.763, 17.509], [-3.456, 12.507, 17.514], [-3.58, 10.855, 19.604], [-1.446, 8.994, 19.601], [0.71, 7.134, 19.606], [-5.998, 9.458, 19.599], [-3.858, 7.601, 19.596], [-1.713, 5.733, 19.604], [-3.723, 9.228, 21.799], [-1.572, 7.365, 21.799], [-5.873, 11.09, 21.799], [-1.303, 10.625, 21.799], [0.847, 8.762, 21.799], [-3.454, 12.487, 21.799], [-3.588, 10.857, 24.034], [-1.438, 8.995, 24.034], [0.713, 7.133, 24.034], [-6.008, 9.461, 24.034], [-3.857, 7.598, 24.034], [-1.707, 5.736, 24.034]]}, "run_times": ["search of a film's placings with PET-MAD (84 atoms): 58 s on 16 vCPUs (AMD EPYC).", "r²SCAN+rVV10 relaxation of a slab, 5 runs (24 to 84 atoms): 35 to 195 s each on 16 vCPUs (AMD EPYC, Intel Xeon).", "r²SCAN+rVV10 levels of a slab (84 atoms): 53 s on 16 vCPUs (AMD EPYC)."]}